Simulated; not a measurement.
{"reaction": "Se(NEtMe)2 + NH3 → Se(NH2)(NEtMe) + HNEtMe", "what": "Exchange of NEtMe in bis(ethylmethylamido)selenium with NH3, in the gas", "ligands": {"NEtMe": "ethylmethylamido", "NH2": "amido"}, "about": "Each species is calculated as one uncharged molecule in vacuum, in its lowest form found, whatever its form in a real solid, liquid or vapour. Molecules are chosen to fill series, and some have never been made.", "series": ["Exchange of NEtMe in M(NEtMe)2 with NH3, in the gas", "Exchange of X in SeX2 with NH3, in the gas"], "method": {"program": "The DFT code, in Gaussian basis sets, with all electrons and scalar relativity (X2C).", "structures": "Shapes, conformers and spins were searched with the learned potential OrbMol-v2. The lowest few of each spin were then relaxed in PBE0-D3(BJ), which also gave the harmonic vibrations. That used x2c-TZVPPall on C and H, and the energies' basis on other atoms.", "energies": "Single points on those structures, each with a search for lower electronic states, in x2c-TZVPPall (quadruple zeta from K on) with added diffuse functions, and with no counterpoise correction. Open shells are unrestricted, and so is a singlet where that lowers it. Each species has the spin that is lowest in ωB97M-V, which is the main method. ωB97M(2) is a double hybrid.", "CCSD(T)": "On restricted Hartree–Fock orbitals, in x2c-TZVPPall, plus MP2's change on going to x2c-QZVPPall with added diffuse functions. Hf to Hg instead have cc-pwCVTZ-PP and cc-pwCVQZ-PP, with core potentials. The valence is correlated, with any shells just under it, and the rest is frozen. It isn't extrapolated to a complete basis.", "thermal_terms": "An ideal gas at 1 bar, of rigid rotors with PBE0-D3(BJ)'s unscaled harmonic vibrations. The entropy of modes under about 100 cm⁻¹ is damped by Grimme's formula. Only one conformer counts, so entropies and free energies of floppy molecules are rough. All the methods share these terms, and the spin–orbit shift.", "charges_and_bond_orders": "Intrinsic charges and spin populations come from the DFT code's own form of intrinsic atomic orbitals, and bond orders are Wiberg–Mayer indices in similar orbitals.", "spin_orbit_coupling": "Only degenerate radicals' first-order lowering is counted, from their PBE0 orbitals, or for a free atom from the DFT code's built-in PBE atom."}, "check_against_measurements": "This reaction counts as unchecked, as the check had too few cases like it. On 30 measured exchange enthalpies (nearly all the mean, per ligand, of replacing all of a centre's halides, methyls or hydrides with HF or water), ωB97M-V is off by a mean of 5 kJ/mol (11%), and passes the marks that were set beforehand.", "check_of_the_search": "Of 139 random reactions that were searched again, with 2.5 times the effort and other random starts, 0 of 263 species and 2 of 32 saddles came out over 4 kJ/mol lower. The largest fall in a barrier was 41 kJ/mol (13%). The reaction enthalpies moved by a mean of 0.1 kJ/mol (0.04%). That leaves out 1 whose repeat hadn't ended.", "products_less_reactants": {"enthalpy_at_298_K_kJ_per_mol": {"ωB97M-V": 12.4, "PBE0-D3(BJ)": 13.6, "r²SCAN-D4": 13.7, "ωB97M(2)": 15.9, "CCSD(T)": 16.8}, "agreement": "The 5 values agree on its sign. They span 4 kJ/mol, or 36% of ωB97M-V's.", "its_parts_kJ_per_mol": {"ωB97M-V electronic energy": 10.0, "spin–orbit shift": 0.0, "PBE0-D3(BJ) zero-point energy": 6.5, "heating to 298 K": -4.1}, "PBE0-D3(BJ)_entropy_at_298_K_J_per_mol_K": 33, "ωB97M-V_Gibbs_energy_at_1_bar_kJ_per_mol": {"298 K": 3, "500 K": -6, "700 K": -14}, "D3(BJ)_dispersion's_part_of_PBE0's_value_kJ_per_mol": 10.8}, "barrier": {"path": "One step, in the reactant's spin, in which one molecule of the co-reactant binds to the centre, and passes a hydrogen to the leaving ligand's donor atom. No other mechanism was searched, and one may be faster. Any complex of the two reactants isn't calculated here. Where a Lewis acid meets a base such as NH3 or H2O, the barrier from their complex can be higher by 100 kJ/mol or more.", "no_result": "The learned potential OrbMol-v2 found a saddle point, but neither PBE0-D3(BJ) nor ωB97M-V gave one from it that joins these reactants and products. That doesn't show that there is none."}, "species": [{"species": "Se(NEtMe)2", "name": "bis(ethylmethylamido)selenium", "formula": "C6H16N2Se", "spin": "singlet", "starts_relaxed": {"by the learned potential": 32, "by DFT, until clearly higher": 3}, "in_PBE0-D3(BJ)": {"bonds_to_the_centre": [{"ligand": "NEtMe", "count": 2, "distances_Å": {"Se–N": 1.828}, "bond_order": 0.93, "relaxed_force_constant_N_per_m": 272, "ligand's_intrinsic_charge_e": -0.22}], "angles_degrees": {"N–Se–N": [110]}, "centre's_charge_e": {"intrinsic": 0.43, "Bader": 0.74}, "dipole_moment_D": 1.84, "highest_filled_level_eV": -6.1, "orbital_gap_eV": 5.86, "zero_point_energy_kJ_per_mol": 581.3, "entropy_at_298_K_J_per_mol_K": 466, "strongest_harmonic_infrared_bands_[cm⁻¹,km/mol]": [[1024, 54], [1240, 58], [2982, 181], [3052, 89], [3131, 67]], "atoms_Å": "Se 0.000 0.000 0.000; C -3.983 0.894 0.155; C -2.694 0.360 0.752; N -1.512 1.006 0.207; C -1.353 2.391 0.595; H -3.970 0.795 -0.932; H -4.836 0.333 0.543; H -4.145 1.945 0.400; H -2.610 -0.707 0.539; H -2.727 0.467 1.848; H -1.316 2.523 1.686; H -0.433 2.786 0.167; H -2.183 2.991 0.215; C 2.378 1.469 1.645; C 1.347 0.674 2.413; N 0.723 -0.389 1.641; C -0.035 -1.299 2.472; H 2.860 2.190 2.308; H 3.144 0.808 1.236; H 1.929 2.014 0.815; H 0.592 1.350 2.845; H 1.837 0.186 3.265; H -0.465 -2.088 1.856; H 0.631 -1.758 3.210; H -0.850 -0.805 3.021"}}, {"species": "NH3", "name": "ammonia", "formula": "H3N", "smiles": "N", "spin": "singlet"}, {"species": "Se(NH2)(NEtMe)", "name": "amido(ethylmethylamido)selenium", "formula": "C3H10N2Se", "spin": "singlet", "starts_relaxed": {"by the learned potential": 32, "by DFT, until clearly higher": 3}, "in_PBE0-D3(BJ)": {"bonds_to_the_centre": [{"ligand": "NH2", "count": 1, "distances_Å": {"Se–N": 1.85}, "bond_order": 0.94, "relaxed_force_constant_N_per_m": 244, "ligand's_intrinsic_charge_e": -0.23}, {"ligand": "NEtMe", "count": 1, "distances_Å": {"Se–N": 1.827}, "bond_order": 0.96, "relaxed_force_constant_N_per_m": 272, "ligand's_intrinsic_charge_e": -0.19}], "angles_degrees": {"N–Se–N": [102]}, "centre's_charge_e": {"intrinsic": 0.43, "Bader": 0.71}, "dipole_moment_D": 1.24, "highest_filled_level_eV": -6.32, "orbital_gap_eV": 5.86, "zero_point_energy_kJ_per_mol": 360.6, "entropy_at_298_K_J_per_mol_K": 383, "strongest_harmonic_infrared_bands_[cm⁻¹,km/mol]": [[521, 62], [733, 61], [2996, 69], [3052, 43], [3134, 56]], "atoms_Å": "Se 0.000 0.000 0.000; N -1.597 0.884 -0.304; H -1.452 1.864 -0.500; H -2.131 0.455 -1.044; C 0.949 1.258 2.861; C -0.311 0.431 2.739; N -0.229 -0.600 1.711; C -1.285 -1.585 1.844; H 1.809 0.619 3.066; H 0.847 1.976 3.677; H 1.149 1.812 1.944; H -0.490 -0.095 3.683; H -1.185 1.078 2.576; H -2.288 -1.150 1.736; H -1.159 -2.361 1.089; H -1.219 -2.047 2.833"}}, {"species": "HNEtMe", "name": "ethylmethylamine", "formula": "C3H9N", "smiles": "CCNC", "spin": "singlet"}], "run_times": ["search over shapes, conformers and spins, with the learned potential OrbMol-v2, 4 runs (4 to 25 atoms): 11 to 109 s each on 4 vCPUs (AMD EPYC, Intel Xeon).", "PBE0-D3(BJ) relaxations and vibrations, in the DFT code, 2 runs (16 to 25 atoms): 220 to 485 s each on 8 vCPUs (AMD EPYC).", "single points in four functionals, with PBE0's charges and bond orders, in the DFT code, 2 runs (16 to 25 atoms): 100 to 162 s each on 8 vCPUs (AMD EPYC).", "PBE0-D3(BJ) relaxations and vibrations, in the DFT code, 2 runs (4 to 13 atoms): 7 to 25 s each on 4 vCPUs (AMD EPYC).", "single points in four functionals, with PBE0's charges and bond orders, in the DFT code, 2 runs (4 to 13 atoms): 15 to 39 s each on 4 vCPUs (AMD EPYC).", "CCSD(T) in a triple-zeta basis, and MP2 in a quadruple-zeta one, in the DFT code (25 atoms): 23 s on one H200.", "CCSD(T) in a triple-zeta basis, and MP2 in a quadruple-zeta one, in the DFT code (4 atoms): 3 s on 4 vCPUs (AMD EPYC).", "CCSD(T) in a triple-zeta basis, and MP2 in a quadruple-zeta one, in the DFT code (16 atoms): 133 s on 16 vCPUs (AMD EPYC).", "CCSD(T) in a triple-zeta basis, and MP2 in a quadruple-zeta one, in the DFT code (13 atoms): 26 s on 8 vCPUs (AMD EPYC).", "search for the saddle point, with the learned potential OrbMol-v2 (29 atoms): 1,013 s on 4 vCPUs (Intel Xeon).", "PBE0-D3(BJ) saddle search and vibrations, in the DFT code (29 atoms): 132 s on 16 vCPUs (AMD EPYC).", "ωB97M-V saddle search, relaxations and vibrations, in the DFT code (29 atoms): 305 s on 16 vCPUs (AMD EPYC)."]}